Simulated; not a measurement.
{"formula": "FeCoP", "space_group": "P-62m", "property": "band gap", "method": {"name": "HSE06, without phonons or spin–orbit coupling", "program": "dft", "known_error": "In our tests HSE06 closed several narrow gaps, of up to 0.3 eV, and an optical one of 0.75 eV. A zero can also be false where the real crystal has a lower symmetry."}, "notes": ["The run keeps the crystal's symmetry, so it could miss a gap that needs orbitals or charges to order.", "The remaining notes are on the crystal's structure and ground state.", "r²SCAN puts the magnetic metals Cr, Fe and Co too low in energy beside many of their compounds, so one that has been made can seem unstable, most of all where that element is among its competing phases.", "r²SCAN can give a metal moments that are too large, or that the real one lacks, and can choose the wrong order."], "caution": "The crystal's structure or ground state is in some doubt; see the notes after the results.", "values": {"band_gap_eV": 0.0}, "structure": {"cell": {"a": 5.68, "c": 3.444}, "sites": [["Fe", "3f", 0.2573, 0, 0], ["Co", "3g", 0.5976, 0, 0.5], ["P", "1b", 0, 0, 0.5], ["P", "2c", "1/3", "2/3", 0]], "relaxed_in": "r²SCAN", "starting_structure": "a calculated one from the Open Quantum Materials Database"}, "ground_state": {"method": "r²SCAN", "program": "dft", "energy_above_hull_meV_per_atom": 126, "band_gap_eV": 0.0, "magnetic_order": "ferromagnetic"}, "notes_on_the_results": {"notes": ["Neither spin has a gap at the Fermi level in HSE06.", "The remaining notes are on the crystal's structure and ground state.", "The crystal lies 126 meV per atom above another structure of this formula, one from the Materials Project in space group Pnma."]}, "run_times": {"this_property": ["HSE06 single point with band energies (9 atoms, 200 k-points, bands at 1 k-point, spin-polarised): 44 s on 16 vCPUs (AMD EPYC).", "HSE06 single point (9 atoms, 200 k-points, spin-polarised): 48 s on 16 vCPUs (AMD EPYC).", "Together these used 25 vCPU-minutes."]}}